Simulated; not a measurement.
{"formula": "Ba6IrN", "space_group": "C2/m", "property": "relaxed structure and formation energy", "method": {"name": "r²SCAN+rVV10", "program": "our DFT code", "known_error": "On layered crystals in our tests, it missed measured formation enthalpies by 0.08 eV per atom and volumes by 1.9% on average. Its competing phases and elements may have used any of our builds. Put on one zero, their energies agreed within 0.13 meV per atom in nine of ten, but about one magnetic run in fifty ended in another state."}, "notes": ["A learned potential took the relaxation's first steps, and DFT finished it. No distortion of lower symmetry was looked for, except any that an order of spins or orbitals brings, so the crystal may be unstable against one.", "In our tests the cohesive energies of 22 transition metals missed by 0.4 eV per atom on average, and a compound carries its elements' errors in proportion.", "The states at the Fermi level are averaged over about 0.1 eV.", "A label such as Ba1 counts that element's sites, in the structure's order.", "The formation energy is relative to bcc Ba, fcc Ir and N₂ molecules."], "structure": {"cell": {"a": 7.375, "b": 13.639, "c": 7.378, "beta": 109.68}, "sites": [["Ba", "4i", 0.2604, 0, 0.7269], ["Ba", "8j", 0.2274, 0.3593, 0.7397], ["Ir", "2a", 0, 0, 0], ["N", "2d", 0, 0.5, 0.5]], "relaxed_in": "r²SCAN+rVV10", "before_relaxation": {"source": "a calculated one from the Alexandria database", "space_group": "C2/m", "cell": {"a": 7.538, "b": 13.723, "c": 7.52, "beta": 109.13}, "sites": [["Ba", "4i", 0.2576, 0, 0.7323], ["Ba", "8j", 0.2271, 0.3588, 0.7362], ["Ir", "2a", 0, 0, 0], ["N", "2d", 0, 0.5, 0.5]]}}, "values": {"formation_energy_eV_per_atom": -0.289, "cohesive_energy_eV_per_atom": 3.51, "band_gap_eV": 0.0, "states_at_fermi_level_per_eV_per_atom": 0.56, "unenhanced_sommerfeld_coefficient_mJ_per_K2_per_mol_of_atoms": 1.33, "density_g_per_cm3": 4.9, "volume_Å3_per_atom": 43.68, "magnetic_order": "antiferromagnetic", "kind_of_order_is_decided_in_this_method": false, "net_moment_μB_per_formula_unit": 0.0, "formation_energy_with_spin_orbit_eV_per_atom": -0.273, "band_gap_with_spin_orbit_eV": 0.0, "states_at_fermi_level_with_spin_orbit_per_eV_per_atom": 0.57, "dimensions_of_bonding": 2, "is_polar": false, "nearest_neighbours_Å": {"Ba–N": 2.76, "Ba–Ir": 2.97}, "neighbours": {"Ba1": "1 N at 2.81 Å and 1 Ir at 3.22 Å (N–Ba–Ir 178°)", "Ba2": "1 N at 2.76 Å and 1 Ir at 2.97 Å (N–Ba–Ir 96°)", "Ir": "6 Ba (4 at 2.97 and 2 at 3.22 Å) [octahedron, angles 81 to 99°]", "N": "6 Ba (4 at 2.76 and 2 at 2.81 Å) [NBa₆ octahedron]"}, "shortest_distances_of_other_pairs_Å": {"Ba–Ba": 3.84}, "energy_above_hull_meV_per_atom": null}, "notes_on_the_results": {"notes": ["The energy above the hull has no value, since the competing phases weren't searched for spins that no one atom holds, which could lower them too. Nor were the elements, so the formation energy may be too low. The crystal's state without spin lies at least 79 meV per atom above the hull, by our list of measured and predicted phases in the same method, and perhaps much more.", "The values with spin–orbit coupling rest on a further run, with no atom moved and the spins started along c. All the others leave it out. In our tests on six compounds, our DFT code and VASP differed by 0.01 eV per atom on average in the coupling's effect on the formation energy. The coupling's change in the states at the Fermi level is only rough, above all near a band's edge, since its tetrahedra aren't corrected for the bands' curvature.", "The strongest bonds, judged by their lengths, form layers, and the shortest contact between those is Ba–Ba at 4.72 Å.", "The magnetic order is undecided, since the lowest states are too close to rank with confidence. The spin density's absolute value adds up to 2.29 μB per formula unit, and the moments within atomic spheres, without their signs, to 0.07. Before it's relaxed, this state lies 15.4 meV per atom below the one without spin. DFT often gives a metal weak moments that the real one lacks, so this one's may not be real.", "The lowest ferrimagnetic state lies 1.5 meV per atom above this one, with the full k-points and before either is relaxed."]}, "run_times": {"relaxation_and_ground_state": ["The learned potential PET-MAD, first guess at the structure, which DFT may not use (8 atoms): 11 s on 4 vCPUs (Intel Xeon).", "Our DFT code, r²SCAN+rVV10 single point, 2 runs (8 atoms): 7 s (96 k-points, light settings) and 12 s (3×3×3 k-mesh, spin-polarised) on 4 vCPUs (AMD EPYC).", "Our DFT code, r²SCAN+rVV10 single point (8 atoms, 96 k-points, spin-polarised, light settings): 9 s on 16 vCPUs (AMD EPYC).", "Our DFT code, r²SCAN+rVV10 relaxation, 2 runs (8 atoms): 19 s (5×5×5 k-mesh, 6 steps) and 23 s (288 k-points, 4 steps) on 16 vCPUs (AMD EPYC).", "Our DFT code, r²SCAN+rVV10 single point, 16 runs: from 9 s (8 atoms, 48 k-points, light settings) to 5.5 min (16 atoms, 144 k-points, spin-polarised) on 4 vCPUs (Intel Xeon), summing to 24 min.", "Our DFT code, r²SCAN+rVV10 relaxation (16 atoms, 144 k-points, spin-polarised, 3 steps): 8.0 min on 16 vCPUs (Intel Xeon).", "Our DFT code, r²SCAN+rVV10 single point with band energies (16 atoms, 144 k-points, bands at 124 k-points, spin-polarised): 3.0 min on 16 vCPUs (Intel Xeon).", "Our DFT code, r²SCAN+rVV10 single point with density of states (16 atoms, 32 k-points, 256-point k-mesh for the density of states, spin-polarised): 2.4 min on 16 vCPUs (Intel Xeon).", "Our DFT code, r²SCAN+rVV10+SOC single point with density of states (16 atoms, 32 k-points, 256-point k-mesh for the density of states): 34 min on 16 vCPUs (Intel Xeon).", "Together these used 15 vCPU-hours."]}}